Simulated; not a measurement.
{"formula": "CaAgZn", "space_group": "Pnma", "property": "Bader charges", "method": {"name": "r²SCAN, with Bader's analysis of the density", "program": "our DFT code", "known_error": "In our tests on over 100 crystals, our DFT code's and VASP's mean charges of an element differed by 0.01 e in the median, and by about 0.3 e at most, in perchlorates, where our DFT code's match a calculation with all the electrons."}, "notes": ["A Bader charge is not an oxidation state: in a salt it's usually smaller, and in an alloy it also counts how the atoms share the space.", "Our own script averages the atoms' charges, and gives any maximum of the density on a bond between two like atoms of a non-metal or metalloid to those atoms.", "Electrons between the atoms, as in an electride, count as an atom's unless the density has a maximum there."], "values": {"mean_charges_e": {"Ca": 1.38, "Ag": -1.01, "Zn": -0.37}, "mean_basin_volumes_Å3": {"Ca": 14.9, "Ag": 28.5, "Zn": 21.9}}, "structure": {"cell": {"a": 7.366, "b": 4.63, "c": 7.667}, "sites": [["Ca", "4c", 0.0027, 0.25, 0.1984], ["Ag", "4c", 0.3077, 0.25, 0.9107], ["Zn", "4c", 0.1856, 0.25, 0.5839]], "relaxed_in": "r²SCAN", "starting_structure": "a calculated one from the Open Quantum Materials Database"}, "ground_state": {"method": "r²SCAN", "program": "our DFT code", "energy_above_hull_meV_per_atom": 0, "magnetic_order": "none"}, "run_times": {"this_property": ["Our DFT code, r²SCAN single point with Bader charges (12 atoms, 350 k-points): 15 s on 16 vCPUs (Intel Xeon)."]}}